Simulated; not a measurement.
{"formula": "TbScO3", "space_group": "Pnma", "property": "electric field gradients and quadrupole couplings", "method": {"name": "r²SCAN", "program": "our DFT code", "known_error": "In our tests on 74 crystals, 83 quadrupole couplings of various elements lay typically 10% from the measured ones, and within 25% four times in five, though small ones can be far off."}, "notes": ["The gradients are for atoms at rest. Vzz is the tensor's principal value of largest size. A coupling is the size of eQVzz/h, for the isotope's tabulated quadrupole moment Q (Stone, IAEA, INDC(NDS)-0833, 2021). A site's number counts its element's sites in the structure's order.", "Any hyperfine field from the 4f moments of Tb is left out.", "The remaining notes are on the crystal's structure and ground state.", "Tb is calculated as trivalent, with its 4f electrons held in the core, so their moment and levels are left out. Its PAW file is pslibrary's, regenerated with an added f projector that was set by agreement with VASP.", "Tb's filled 4f level can really lie above the anions' bands, and narrow the gap greatly.", "The gap in r²SCAN is usually too narrow, unless a real 4f level lies inside it."], "caution": "Some of these results are doubtful; see the notes after them.", "values": {"sites": {"Tb": {"Vzz_1e21_V_per_m2": null}, "Sc": {"Vzz_1e21_V_per_m2": -1.35, "asymmetry": 0.94, "Vzz_axis": "towards a neighbouring O", "isotope": "45Sc", "quadrupole_coupling_size_MHz": 7.19, "highest_NQR_line_MHz": 1.39}, "O1": {"Vzz_1e21_V_per_m2": -0.73, "asymmetry": 0.74, "isotope": "17O", "quadrupole_coupling_size_MHz": 0.45, "highest_NQR_line_MHz": 0.124}, "O2": {"Vzz_1e21_V_per_m2": 2.27, "asymmetry": 0.44, "isotope": "17O", "quadrupole_coupling_size_MHz": 1.4, "highest_NQR_line_MHz": 0.407}}}, "structure": {"cell": {"a": 5.726, "b": 7.915, "c": 5.434}, "sites": [["Tb", "4c", 0.063, 0.25, 0.4802], ["Sc", "4a", 0, 0, 0], ["O", "4c", 0.4464, 0.25, 0.627], ["O", "8d", 0.1945, 0.5664, 0.6919]], "relaxed_in": "r²SCAN", "starting_structure": "a measured one from the Crystallography Open Database"}, "ground_state": {"method": "r²SCAN", "program": "our DFT code", "energy_above_hull_meV_per_atom": 4, "magnetic_order_without_4f_moments": "none"}, "notes_on_the_results": {"notes": ["In 10²¹ V/m², Vzz comes out as −18.6 (asymmetry 0.72) at Tb. That isn't given as a value, since the 4f electrons are frozen as a round shell, which leaves out their own gradient.", "Where the asymmetry is near 1, Vzz's sign and axis say little.", "The remaining notes are on the crystal's structure and ground state.", "Only estimates put some other structures of this formula higher, so one may still be lower. They rest partly on a stored DFT result in VASP's r²SCAN, shifted by a fit to the scale of our DFT code's r²SCAN, and partly on a structure that a learned potential relaxed, and DFT didn't."]}, "run_times": {"this_property": ["Our DFT code, r²SCAN single point with electric field gradients (20 atoms, 150 k-points): 20 s on 4 vCPUs (AMD EPYC)."]}}